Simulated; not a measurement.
{"formula": "MnIn3O6", "space_group": "R-3", "property": "effective masses", "method": {"name": "r²SCAN+U without spin–orbit coupling or phonons, as the bare bands' conductivity masses, averaged over each edge's carriers at 300 K", "program": "The DFT code and BoltzTraP2 26.3.1"}, "notes": ["A carrier's mass is the harmonic mean over directions.", "The distance to the next band is the least at one k-point, among the states within 0.1 eV of the edge.", "A density-of-states mass is that of one band with both spins which would hold as many carriers.", "Spin–orbit coupling on its heavy atoms can change the masses markedly.", "The moments are held in their order, which a real crystal may have lost at 300 K. Another order, even of nearly the same energy, can halve or double a heavy mass.", "These masses can depend strongly on the U, and with the same U two codes differed by a quarter in one of our tests. Real carriers in such a crystal may hop as small polarons, which are left out.", "Coordinates of k are in the reciprocal axes of the conventional cell.", "The remaining notes are on the crystal's structure and ground state.", "In our tests on oxides of divalent Mn or Ni, the gap in r²SCAN with a U was mostly too narrow, by up to 1.8 eV.", "r²SCAN+U can choose the wrong magnetic order, or give one to a crystal that really has none."], "caution": "Some of these results are doubtful; see the notes after them.", "values": {"electron_mass_mₑ": 0.44, "electron_masses_by_direction_mₑ": {"in the ab plane": 0.43, "along c": 0.45}, "electron_density_of_states_mass_mₑ": 0.24, "effective_density_of_conduction_states_at_300_K_per_cm3": 3e+18, "conduction_bottom_at": "Γ", "distance_to_the_next_conduction_band_of_its_spin_eV": 0.12, "distance_to_the_conduction_bottom_of_the_other_spin_eV": 0.08, "hole_mass_mₑ": 5.9, "hole_masses_by_direction_mₑ": {"in the ab plane": 4.8, "along c": 12}, "hole_density_of_states_mass_mₑ": 5.4, "effective_density_of_valence_states_at_300_K_per_cm3": 3.1e+20, "valence_top_at": "zone-boundary point k = (0, 1, 0.5)", "distance_to_the_next_valence_band_of_its_spin_eV": 0.0, "distance_to_the_valence_top_of_the_other_spin_eV": 1.89}, "structure": {"cell": {"a": 9.092, "c": 10.446}, "sites": [["Mn", "3a", 0, 0, 0], ["Mn", "3b", 0, 0, 0.5], ["In", "18f", 0.0428, 0.268, 0.2053], ["O", "18f", 0.0232, 0.221, 0.4025], ["O", "18f", 0.0311, 0.1801, 0.886]], "relaxed_in": "r²SCAN+U (U = 1.7 eV on Mn)", "starting_structure": "a calculated one from the Alexandria database"}, "ground_state": {"method": "r²SCAN+U", "program": "dft", "energy_above_hull_meV_per_atom": 48, "magnetic_order": "ferromagnetic"}, "notes_on_the_results": {"notes": ["Two bands of one spin meet at the valence top.", "The gap of these bands, 0.46 eV, is well under HSE06's, 1.27, but HSE06 can overstate the gaps of such compounds, so either may be the nearer.", "The real crystal may be a metal, without these band edges."], "on_the_method": {"known_error": "We have no test on magnets or on bands as narrow as its holes', whose masses depend strongly on the functional and the U, and whose real carriers often hop as small polarons."}}, "run_times": {"this_property": ["r²SCAN+U single point with band energies, 6 runs (20 atoms, 160 k-points, spin-polarised): from 25 s (bands at 46 k-points) to 65 s (bands at 320 k-points) on 16 vCPUs (AMD EPYC), summing to 4.4 min.", "BoltzTraP2, band interpolation and Boltzmann transport (20 atoms, 6 bands, 467 irreducible k-points): 19 s on 4 vCPUs (AMD EPYC).", "Together these used 72 vCPU-minutes."]}}